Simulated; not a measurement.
{"formula": "GeS", "space_group": "P3m1", "property": "lattice thermal conductivity", "of": {"temperature_K": 300}, "method": {"name": "the phonons' Boltzmann equation with three-phonon, four-phonon and isotope scattering, and wave-like tunnelling between branches, on forces from r²SCAN+rVV10", "program": "The DFT code, phono3py 4.13 and FourPhonon 1.3, with our own scripts for the force constants", "known_error": "In our test of r²SCAN+rVV10 near 300 K on 14 crystals of layers or chains, and none of molecules, it was typically a factor of 1.4 from the measured value, and mostly too high."}, "notes": ["The conductivity is a mean over directions, for the perfect lattice as it is at 0 K, whether or not that survives to this temperature.", "The force constants were fitted to the forces in 104 randomly displaced supercells, with Born charges found by perturbation theory with r²SCAN.", "Across weak bonds the value is the least sure: in three layered crystals, other random supercells moved it by 11 to 24%, and the ratio of the best direction to the worst by up to 37%.", "The strongest bonds set the cubic forces' share, which says little of a loosely held atom.", "The carriers' medians are weighted by the heat that each mode carries, and that of the free path needn't be the product of the other two. These medians follow whichever modes still carry the heat, so more scattering can raise them.", "The carriers' speed along a direction is only its part that way, and the figures that name no direction are of the mean.", "Branches are counted from the lowest at each wavevector.", "The phonons' mesh has 10,051 wavevectors, and a listed mode's share of the heat is that of all its equivalent wavevectors together. The modes nearest Γ also stand for the longer waves that the mesh misses, so their shares, and those of the lowest frequencies, depend on the mesh.", "The grains' walls are taken to scatter every phonon. The values by axis within one grain include tunnelling.", "Wavevectors q are in the reciprocal axes of the conventional cell."], "caution": "The crystal's structure or ground state is in some doubt; see the notes after the results.", "values": {"conductivity_W_per_m_K": 10, "conductivity_by_axis_W_per_m_K": {"a": 14, "b": 14, "c": 3.0}, "isotopically_pure_conductivity_W_per_m_K": 11, "conductivity_in_100_nm_grains_W_per_m_K": 6.6, "conductivity_by_axis_within_one_100_nm_grain_W_per_m_K": {"a": 8.9, "b": 8.9, "c": 2.1}, "frequency_below_which_heat_is_carried_in_100_nm_grains_cm-1": {"50%": 72, "90%": 114}, "percent_of_heat_by_the_lowest_three_branches_in_100_nm_grains": 95, "lattice_thermal_diffusivity_mm2_per_s": 6.3, "isochoric_heat_capacity_MJ_per_m3_K": 1.6, "heat_carriers": {"median_free_path_nm": 27, "median_speed_km_per_s": 2.4, "median_lifetime_ps": 10, "percent_of_heat_capacity_that_carries_half_the_heat": 4.0}, "heat_carriers_along_the_best_direction": {"median_speed_km_per_s": 2.2, "median_lifetime_ps": 10, "percent_of_heat_capacity_that_carries_half_the_heat": 2.3}, "heat_carriers_along_the_worst_direction": {"median_speed_km_per_s": 1.2, "median_lifetime_ps": 11, "percent_of_heat_capacity_that_carries_half_the_heat": 1.6}, "frequency_below_which_heat_is_carried_cm-1": {"50%": 62, "90%": 108}, "percent_of_heat_by_frequency_cm-1": {"0 to 20": 8, "20 to 40": 19, "40 to 60": 19, "60 to 80": 22, "80 to 100": 16, "100 to 120": 11, "120 to 140": 2, "over 140": 4}, "percent_of_heat_by_branch": {"1": 19, "2": 38, "3": 40, "4": 1, "5": 1, "6": 1}, "modes_that_carry_the_most_heat": [{"branch": 3, "at": "q = (1/23, 0, 0)", "equivalent_wavevectors": 6, "frequency_cm-1": 24, "speed_km_per_s": 4.9, "lifetime_ps": 160, "percent_of_heat": 4.5}, {"branch": 2, "at": "q = (1/23, 0, 0)", "equivalent_wavevectors": 6, "frequency_cm-1": 15, "speed_km_per_s": 3.0, "lifetime_ps": 220, "percent_of_heat": 2.3}, {"branch": 3, "at": "q = (1/23, 0, 1/19)", "equivalent_wavevectors": 6, "frequency_cm-1": 26, "speed_km_per_s": 4.6, "lifetime_ps": 97, "percent_of_heat": 1.9}, {"branch": 3, "at": "q = (0, 1/23, 1/19)", "equivalent_wavevectors": 6, "frequency_cm-1": 26, "speed_km_per_s": 4.7, "lifetime_ps": 92, "percent_of_heat": 1.9}, {"branch": 2, "at": "q = (1/23, 0, 1/19)", "equivalent_wavevectors": 6, "frequency_cm-1": 15, "speed_km_per_s": 2.8, "lifetime_ps": 170, "percent_of_heat": 1.2}, {"branch": 3, "at": "q = (1/23, 1/23, 1/19)", "equivalent_wavevectors": 12, "frequency_cm-1": 42, "speed_km_per_s": 4.5, "lifetime_ps": 35, "percent_of_heat": 1.1}, {"branch": 3, "at": "q = (0, 0, 1/19)", "equivalent_wavevectors": 2, "frequency_cm-1": 10, "speed_km_per_s": 2.6, "lifetime_ps": 430, "percent_of_heat": 0.9}, {"branch": 2, "at": "q = (0, 1/23, 1/19)", "equivalent_wavevectors": 6, "frequency_cm-1": 16, "speed_km_per_s": 2.8, "lifetime_ps": 120, "percent_of_heat": 0.9}], "heat_capacity_weighted_anharmonic_linewidth_percent_of_frequency": 1.6, "cubic_forces_at_classical_thermal_displacements_percent_of_harmonic": 17, "four_phonon_percent_of_heat_carrying_phonons_scattering": 10, "tunnelling_percent_of_conductivity": 0}, "measured": ["Measured on GeS (Pnma): thermal conductivity 2 W/(m K) (single crystal, 298 K, approximate)."], "structure": {"cell": {"a": 3.469, "c": 4.555}, "sites": [["Ge", "1a", 0, 0, 0], ["S", "1b", "1/3", "2/3", 0.2957]], "relaxed_in": "r²SCAN+rVV10", "starting_structure": "a calculated one from the Alexandria database"}, "ground_state": {"method": "r²SCAN+rVV10", "program": "dft", "energy_above_hull_meV_per_atom": 86, "magnetic_order": "none"}, "notes_on_the_results": {"notes": ["The conductivity would be 15% higher without four-phonon scattering, and 13% lower in the relaxation-time approximation.", "Our own correction for the longest sound waves, which phono3py's mesh samples poorly, gives 6% of the conductivity.", "By the fitted force constants, the lowest optical mode at Γ is 242 cm⁻¹, moving the atoms mostly perpendicular to c, with 69% of its kinetic energy on S and 31% on Ge; and the lowest mode of the waves that double the cell, at A, is 34 cm⁻¹, moving the atoms mostly perpendicular to c, with 71% of its kinetic energy on Ge and 29% on S. Under 40 cm⁻¹ the fit can be off by tens of cm⁻¹, and can hide a weak instability. A mode can be low because its atoms are heavy, so these shares needn't show which atom is held most loosely.", "A separate calculation of its harmonic spectrum, by frozen waves, found no imaginary mode at its own wavevectors.", "The remaining notes are on the crystal's structure and ground state.", "Another structure of this formula, a measured one (COD 2107064) in space group Pnma, lies 66 meV per atom below the crystal.", "At its size, the gap in r²SCAN+rVV10 is typically 20 to 40% too narrow, by our tests, and can be under half the real one."]}, "run_times": {"this_property": ["Drawing of randomly displaced supercells: 1 s on 4 vCPUs (AMD EPYC).", "r²SCAN+rVV10 single point, 44 runs: from 3 s (20 atoms, 24 k-points) to 25 s (30 atoms, 24 k-points) on 16 vCPUs, summing to 6.6 min.", "r²SCAN+rVV10 single point, 64 runs: from 10 s (18 atoms, 16 k-points) to 28 s (30 atoms, 2×2×2 k-mesh) on 4 vCPUs (Intel Xeon), summing to 20 min.", "r²SCAN DFPT permittivity and Born charges with their ground state (2 atoms, 384 k-points, further k-points of its own for the field's response): 26 s on 4 vCPUs (Intel Xeon).", "phono3py and FourPhonon, phonon Boltzmann transport with three-phonon scattering and randomly sampled four-phonon processes, after a fit of force constants to given forces (2 atoms, 10,051 three-phonon q-points): 9.1 min on 16 vCPUs (AMD EPYC).", "Together these used 5.5 vCPU-hours."]}}